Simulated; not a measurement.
{"formula": "SrMgAsBr", "space_group": "R-3m", "property": "orbital make-up of the electronic states", "method": {"name": "r²SCAN+rVV10, with Löwdin's projections of the states", "program": "our DFT code", "known_error": "In our tests on 61 crystals, our DFT code and VASP agreed within 0.05 eV on a centre and 1 point on a share nine times in ten, but another choice of orbitals often changes a share by 10 to 60% of itself, and typically moves a centre by 0.1 eV, or by 0.3 for an early metal's d and 0.7 for a metal's p."}, "notes": ["Our DFT code projects the states on free atoms' orbitals, made orthogonal by Löwdin's method, and our own script averages over energy, so counts and shares are approximate.", "A shell's centre is the mean energy of the middle 80% of its filled states, over all its element's atoms, and its marks are the means around their 10% and 90% points. Its count includes its share of the bonds, so a formally empty shell has one too.", "Energies are from the valence-band top, and states are counted down to −17 eV. A shell may have gaps between its marks, so its centre is a mean and needn't be a level. Weight in a distant band can pull a mark far out, and the centre too.", "The shares of the highest filled and the lowest empty state are means over any states that are degenerate with them. Those within 0.3 eV can differ, since a flatter band nearby can outweigh that state.", "The empty d shell of Sr is projected on for the shares, and not for the counts.", "The d shell of Sr is wide enough to take in part of the neighbours' states, so its weight in the filled states can be too high.", "These states are calculated without spin–orbit coupling, which would split Br 4p.", "The remaining notes are on the crystal's structure and ground state.", "The gap in r²SCAN+rVV10 is typically 20 to 30% too narrow, by our tests."], "caution": "Some of these results are doubtful; see the notes after them.", "structure": {"cell": {"a": 4.434, "c": 40.697}, "sites": [["Sr", "6c", 0, 0, 0.0907], ["Mg", "6c", 0, 0, 0.3101], ["As", "6c", 0, 0, 0.3764], ["Br", "6c", 0, 0, 0.2032]], "relaxed_in": "r²SCAN+rVV10", "starting_structure": "a calculated one from the Alexandria database"}, "values": {"filled_shells": {"As 4s": {"electrons_per_atom": 1.8, "centre_eV": -9.56, "lower_mark_eV": -10.0, "upper_mark_eV": -8.1}, "As 4p": {"electrons_per_atom": 5.0, "centre_eV": -1.4, "lower_mark_eV": -3.1, "upper_mark_eV": -0.4}, "Br 4p": {"electrons_per_atom": 5.7, "centre_eV": -2.91, "lower_mark_eV": -3.5, "upper_mark_eV": -2.4}}, "shares_within_0.3_eV_of_the_valence_band_top_percent": {"As 4p": 87, "Sr 4d": 8, "Br 4p": 2, "the rest": 3}, "shares_within_0.3_eV_of_the_conduction_band_bottom_percent": {"Sr 4d": 50, "As 4p": 4, "Br 4p": 3, "As 4s": 1, "the rest": 42}, "shares_of_the_highest_filled_state_percent": {"As 4p": 89, "Sr 4d": 7, "Br 4p": 3, "the rest": 2}, "shares_of_the_lowest_empty_state_percent": {"Sr 4d": 54, "As 4p": 3, "Br 4p": 2, "As 4s": 1, "the rest": 40}}, "ground_state": {"method": "r²SCAN+rVV10", "program": "our DFT code", "energy_above_hull_meV_per_atom": 28, "magnetic_order": "none"}, "notes_on_the_results": {"notes": ["The rest of the states lies in shells that aren't named, such as most elements' outer s, or in no orbital, as between the atoms. At the conduction-band bottom it is so large that the named shells are a poor description. Most metals' empty p shells aren't projected on, so their neighbours' counts and shares take in part of that weight."]}, "run_times": {"this_property": ["Our DFT code, r²SCAN+rVV10 single point with density of states, 2 runs (8 atoms, 7×7×7 k-mesh, 15×15×15 k-mesh for the density of states): 40 to 54 s each on 16 vCPUs (Intel Xeon).", "Of these, the runs added for the analysis of the shells (methods run: r²SCAN+rVV10) used 14 vCPU-minutes.", "Of these, the runs added for the analysis of the band edges (methods run: r²SCAN+rVV10) used 11 vCPU-minutes.", "A calculation may also rest on runs that weren't added for it."]}}